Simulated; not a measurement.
{"material": "amorphous Ta₈₄Zr₁₆ oxide", "family": "optical oxide films and glasses", "design": {"base": "Ta", "second": "Zr", "second_percent": 16, "third": null, "third_percent": 0, "fourth": null, "fourth_percent": 0}, "nominal_atomic_percent": {"O": 70.76, "Ta": 24.56, "Zr": 4.68}, "method": "One cell of this glass, which learned potentials quenched from the melt and DFT then relaxed. One cell's values scatter about the glass's. Springs kept the hot anions from pairing. So fast a quench leaves more disorder than a real glass has, and the composition may really crystallise or unmix. VASP then calculated the cells in r²SCAN+rVV10 at one k-point, without spin. A learned potential proposes how the ions follow a strain or a field, and directions in which it slides are pinned. That can leave one cell's modulus a fifth too high. The moduli are Voigt's averages, an upper bound. Neighbours are counted within 1.32 times the cation's usual distance to its three nearest anions, and their means are over the cations. The mean bond length averages each kind of bond's median. The formation energy is from the elements' crystals and molecules, with no correction. The electrons' responses are plain r²SCAN's. The spectrum is of independent electrons on a finer mesh, with the empty bands raised by HSE06's shift. Tauc's line is fitted where α is 30,000 to 200,000 per cm, and no gap is given where it ends well below the cells' lowest transitions. The index is at 633 nm, from ε∞ in a finite field, with that spectrum's dispersion.", "check_against_measurements": {"summary": "Against measurements on dense films and bulk glasses of oxides and oxynitrides, this method's mean error, and its root-mean-square error in a change, were: density 1% low and 5% (45 cases); Young's modulus 18% low and 21% (29 cases); index 1% high and 3% (34 cases); dielectric constant κ 3% low and 37% (76 cases); Tauc gap 13% low and 23% (31 cases, and 1 with no value). Over amorphous materials of all sorts, they were 1% high and 2% for 50 bond lengths, and 1% high and 13% for 53 coordination numbers. No formation energy or thermal conductivity was compared.", "properties": {"density": {"bar": "met", "least_change_taken_as_resolved": "12%"}, "Young's modulus": {"bar": "missed, with an error in a change of 21% (23% among films), against a bar of 11% and 64% for predicting no change", "least_change_taken_as_resolved": "26%"}, "refractive index": {"bar": "missed, with an error in a change of 4.1% among films, against a bar of 3.5% and 19% for predicting no change", "least_change_taken_as_resolved": "7%"}, "dielectric constant κ": {"bar": "missed, with an error in a change of 37% (45% among films), against a bar of 15% and 90% for predicting no change", "least_change_taken_as_resolved": "57%"}, "Tauc gap": {"bar": "missed, with an error in a change of 23%, against a bar of 9% and 39% for predicting no change", "least_change_taken_as_resolved": "26%"}, "mean bond length": {"bar": "missed, with an error in a change of 2.7% among films, against a bar of 2% and 22% for predicting no change", "least_change_taken_as_resolved": "4%"}, "mean coordination number": {"bar": "missed, with an error in a change of 13% (15% among films), against a bar of 10% and 69% for predicting no change", "least_change_taken_as_resolved": "17%"}}}, "atoms_in_the_cell": {"O": 68, "Ta": 24, "Zr": 4}, "density_g_per_cm3": 7.468, "youngs_modulus_gpa": 110.192, "mean_coordination": 5.893, "mean_bond_length_angstrom": 1.992, "formation_energy_ev_per_atom": -3.102, "bulk_modulus_gpa": 88.68, "shear_modulus_gpa": 42.614, "failures": [], "structure_from_the_learned_potential": {"cubic_cell_side_angstrom": 10.95, "positions_angstrom": {"O": [[7.935, 1.554, 2.795], [1.466, 1.774, 0.481], [6.204, 8.77, 8.765], [8.377, 5.521, 1.173], [6.373, 9.933, 0.919], [6.106, 1.56, 8.391], [9.99, 5.203, 6.529], [7.659, 7.816, 3.02], [2.199, 1.103, 7.908], [1.219, 10.92, 5.355], [1.651, 10.678, 2.038], [7.38, 6.283, 8.429], [4.081, 8.151, 9.781], [1.179, 2.669, 5.855], [2.051, 7.656, 1.775], [2.226, 8.877, 8.11], [6.801, 7.132, 10.906], [2.86, 5.588, 9.869], [8.579, 0.386, 7.373], [9.634, 3.067, 1.645], [5.786, 7.66, 6.399], [9.644, 5.177, 9.569], [8.325, 3.478, 7.8], [4.117, 6.309, 7.709], [4.271, 0.025, 2.107], [2.147, 9.17, 4.034], [10.871, 3.75, 3.793], [10.87, 9.893, 10.381], [6.921, 10.387, 3.919], [9.49, 6.218, 3.717], [0.959, 7.527, 10.503], [10.893, 1.272, 3.069], [10.682, 9.15, 2.22], [5.027, 8.764, 4.028], [4.541, 4.193, 4.214], [1.101, 4.464, 8.219], [4.223, 1.808, 6.239], [0.88, 4.838, 0.949], [8.486, 1.834, 10.216], [7.381, 9.523, 6.175], [3.589, 5.308, 1.501], [3.851, 2.502, 1.173], [8.428, 7.378, 5.877], [2.61, 9.921, 10.927], [4.409, 10.333, 7.614], [6.996, 4.097, 10.266], [10.517, 2.236, 8.075], [2.347, 3.482, 3.126], [5.767, 4.27, 6.343], [3.256, 8.194, 6.093], [6.306, 1.561, 0.873], [6.332, 6.294, 4.292], [0.937, 5.875, 4.786], [9.516, 10.408, 4.37], [6.281, 4.277, 1.973], [4.581, 7.973, 1.525], [0.032, 8.539, 4.873], [0.431, 7.525, 6.993], [3.993, 0.857, 10.038], [0.235, 10.196, 7.41], [2.912, 4.713, 6.157], [5.33, 2.016, 3.4], [3.836, 3.214, 8.517], [9.547, 1.759, 5.382], [3.499, 6.504, 4.025], [9.131, 8.359, 8.554], [8.103, 4.087, 3.893], [6.99, 1.697, 5.543]], "Ta": [[5.452, 2.741, 5.273], [10.269, 6.801, 5.353], [3.46, 8.084, 3.183], [7.798, 5.812, 2.989], [2.978, 4.768, 8.15], [4.202, 1.203, 8.211], [0.67, 1.135, 6.953], [6.122, 0.421, 2.336], [4.48, 3.8, 2.312], [1.014, 9.203, 0.773], [0.361, 10.367, 3.556], [9.295, 2.599, 3.713], [7.864, 5.664, 10.193], [3.029, 0.699, 0.75], [1.526, 8.999, 6.134], [6.759, 8.356, 4.592], [1.618, 4.123, 4.753], [7.953, 1.787, 8.457], [5.555, 8.485, 0.04], [8.178, 0.19, 5.435], [2.124, 6.091, 0.539], [4.197, 8.444, 7.881], [10.158, 4.182, 8.037], [7.556, 7.999, 7.646]], "Zr": [[7.733, 2.889, 0.902], [0.687, 2.968, 1.82], [4.754, 5.882, 5.659], [0.193, 8.633, 8.834]]}}, "structure_relaxed_by_dft": {"cubic_cell_side_angstrom": 10.882, "positions_angstrom": {"O": [[7.88, 1.544, 2.84], [1.466, 1.732, 0.394], [6.207, 8.74, 8.751], [8.259, 5.382, 1.153], [6.411, 9.903, 0.948], [6.114, 1.543, 8.358], [9.979, 5.151, 6.457], [7.611, 7.751, 2.974], [2.204, 1.08, 7.873], [1.226, 10.88, 5.297], [1.655, 10.603, 2.024], [7.272, 6.213, 8.331], [4.058, 8.13, 9.733], [1.299, 2.683, 5.826], [1.988, 7.638, 1.767], [2.24, 8.845, 8.023], [6.787, 7.102, 10.843], [2.907, 5.576, 9.88], [8.543, 0.358, 7.383], [9.523, 3.091, 1.709], [5.756, 7.635, 6.379], [9.579, 5.172, 9.522], [8.26, 3.504, 7.772], [4.169, 6.277, 7.747], [4.259, 0.013, 2.117], [2.168, 9.149, 4.023], [0.011, 3.663, 3.789], [10.739, 9.832, 10.276], [6.903, 10.318, 3.922], [9.419, 6.141, 3.644], [0.925, 7.474, 10.405], [10.766, 1.229, 3.005], [10.547, 9.118, 2.183], [5.004, 8.739, 4.019], [4.058, 4.075, 4.29], [1.118, 4.419, 8.281], [4.213, 1.779, 6.212], [0.802, 4.795, 0.917], [8.477, 1.881, 10.221], [7.327, 9.47, 6.161], [3.486, 5.279, 1.558], [3.875, 2.496, 1.036], [8.397, 7.33, 5.809], [2.54, 9.849, 10.819], [4.429, 10.263, 7.506], [6.866, 4.059, 10.196], [10.422, 2.209, 8.043], [2.296, 3.262, 2.938], [5.694, 4.322, 6.205], [3.244, 8.006, 6.05], [6.263, 1.59, 0.884], [6.237, 6.268, 4.271], [0.996, 5.776, 4.67], [9.47, 10.329, 4.409], [6.155, 4.332, 2.108], [4.573, 7.963, 1.465], [0.071, 8.446, 4.775], [0.444, 7.465, 6.907], [4.049, 0.734, 9.985], [0.244, 10.128, 7.311], [2.828, 4.833, 6.229], [5.256, 2.067, 3.373], [3.856, 3.162, 8.503], [9.572, 1.749, 5.415], [3.492, 6.506, 3.92], [9.098, 8.23, 8.506], [8.031, 4.07, 3.943], [6.964, 1.734, 5.524]], "Ta": [[5.391, 2.747, 5.234], [10.248, 6.69, 5.241], [3.477, 8.102, 3.097], [7.661, 5.744, 2.968], [3.003, 4.741, 8.178], [4.205, 1.18, 8.172], [0.678, 1.147, 6.88], [6.13, 0.42, 2.325], [4.332, 3.727, 2.304], [0.948, 9.146, 0.744], [0.35, 10.299, 3.522], [9.269, 2.621, 3.745], [7.779, 5.614, 10.093], [3.017, 0.667, 0.735], [1.545, 8.925, 6.051], [6.748, 8.316, 4.563], [1.815, 4.071, 4.661], [7.959, 1.804, 8.449], [5.586, 8.492, 10.861], [8.144, 0.215, 5.457], [2.049, 6.067, 0.557], [4.194, 8.387, 7.838], [10.123, 4.167, 8.001], [7.527, 7.928, 7.575]], "Zr": [[7.657, 2.947, 0.927], [0.637, 2.905, 1.735], [4.615, 5.95, 5.633], [0.206, 8.579, 8.739]]}}, "run_times": ["melt and quench on the learned potential PET-MAD-S 1.6 (with VASP's single points, to correct its pressure), 6 runs (96 to 99 atoms): 4,918 to 5,820 s each on 4 vCPUs (AMD EPYC).", "r²SCAN+rVV10 relaxation in VASP, 6 runs (96 to 99 atoms): 675 to 1,423 s each on 16 vCPUs (AMD EPYC, Intel Xeon).", "r²SCAN response to a field in VASP, 4 runs (96 to 99 atoms): 1,618 to 2,740 s each on 16 vCPUs (AMD EPYC, Intel Xeon).", "r²SCAN response to a field in VASP (again, by damped steps, as the Born charges had missed their sum rule) (99 atoms): 4,318 s on 16 vCPUs (AMD EPYC).", "r²SCAN+rVV10 force constants in VASP, 4 runs (96 to 99 atoms): 504 to 664 s each on 16 vCPUs (AMD EPYC, Intel Xeon).", "r²SCAN+rVV10 elastic constants in VASP, 6 runs (96 to 99 atoms): 1,121 to 1,458 s each on 16 vCPUs (AMD EPYC).", "HSE06 levels in VASP, 4 runs (96 to 99 atoms): 208 to 358 s each on 16 vCPUs (AMD EPYC, Intel Xeon).", "r²SCAN optical spectrum in VASP, 4 runs (96 to 99 atoms): 808 to 982 s each on 16 vCPUs (AMD EPYC, Intel Xeon)."]}